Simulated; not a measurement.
{"formula": "TlTaS3", "space_group": "Pnma", "property": "relaxed structure and ground state", "method": {"name": "rev-vdW-DF2", "program": "VASP 6.6.1", "in_general": "The crystal is relaxed with density functional theory in VASP, a plane-wave PAW code, using rev-vdW-DF2, a nonlocal van der Waals functional, with spin. DFT starts from a learned potential's guess (PET-MAD or PET-OMat) where that lies near the starting structure, and from the starting structure too where the guess goes far. A few collinear magnetic orders are tried wherever a moment survives, and the relaxation keeps the starting symmetry unless such an order lowers it. All this is at 0 K, for perfectly ordered crystals, without zero-point energy, spin–orbit coupling or a Hubbard U. VASP gives the energies, forces and stresses, and our own optimiser moves the atoms and the cell, with the stress corrected for the finite cutoff.", "caveats": ["Spin–orbit coupling, which is left out, may narrow or close this gap. In our tests on 202 insulators with thallium, pooled over methods from PBE and r²SCAN to hybrids and G₀W₀, it took 0.15 eV off the gap in the median, and up to 1.0."]}, "structure": {"cell": {"a": 9.233, "b": 3.501, "c": 14.299}, "sites": [["Tl", "4c", 0.0293, 0.25, 0.1708], ["Ta", "4c", 0.3393, 0.25, 0.9296], ["S", "4c", 0.2434, 0.25, 0.7845], ["S", "4c", 0.311, 0.25, 0.5005], ["S", "4c", 0.4755, 0.25, 0.0997]], "relaxed_in": "rev-vdW-DF2", "starting_structure": "a measured one from the Crystallography Open Database", "before_relaxation": {"space_group": "Pnma", "cell": {"a": 9.228, "b": 3.503, "c": 14.209}, "sites": [["Tl", "4c", 0.0272, 0.25, 0.1708], ["Ta", "4c", 0.3393, 0.25, 0.9306], ["S", "4c", 0.2454, 0.25, 0.7854], ["S", "4c", 0.3105, 0.25, 0.5015], ["S", "4c", 0.4758, 0.25, 0.1]]}}, "values": {"volume_Å3_per_atom": 23.11, "density_g_per_cm3": 6.92, "formation_energy_eV_per_atom": -0.864, "band_gap_eV": 0.4, "least_direct_gap_eV": 0.42, "magnetic_order": "none"}, "measured": ["Measured at an unlisted temperature: a = 9.228 Å, b = 3.503 Å and c = 14.209 Å (Teske et al., Zeitschrift für anorganische und allgemeine Chemie 628, 1511, 2002; COD 1535386). The relaxed volume is 0.6% larger. In the measured cell, the relaxed fractional coordinates put every atom within 0.03 Å of its measured place."], "notes_on_the_results": {"notes": ["Relaxed TlTaS₃: space group Pnma, 20 atoms in the primitive cell, 23.11 Å³ per atom, 6.92 g/cm³", "Neighbours: Tl has 8 S at 3.13 to 3.34 Å and 2 Tl at 3.50 Å. Ta has 6 S at 2.26 to 2.74 Å [TaS₆ octahedron, uneven bonds, angles 80 to 99°]. S1 has 1 Ta at 2.26 Å and 4 Tl (2 at 3.13 and 2 at 3.18 Å). S2 has 2 Ta at 2.45 Å (91° apart) and 3 Tl (1 at 3.17 and 2 at 3.34 Å). S3 has 3 Ta (2 at 2.48 and 1 at 2.74 Å) and 1 Tl at 3.32 Å. The shortest Ta–Ta distance is 3.50 Å.", "Formation energy: −0.864 eV per atom, from hcp Tl (space group P6_3/mmc), bcc Ta (space group Im-3m) and orthorhombic S₈ (space group Fddd).", "Magnetism: no moments survive from a start with parallel spins.", "Band gap (rev-vdW-DF2): 0.40 eV, indirect, from Γ to a point near k = (0.25, 0, 0). At their nearest, the two edges' k-points lie 0.17 Å⁻¹ apart. The least direct gap is 0.42 eV, at a point near k = (0.17, 0, 0). Spin–orbit coupling, which is left out, may narrow or close this gap. In our tests on 202 insulators with thallium, pooled over methods from PBE and r²SCAN to hybrids and G₀W₀, it took 0.15 eV off the gap in the median, and up to 1.0. Here k is in the reciprocal axes of the conventional cell."]}, "run_times": {"this_calculation": ["VASP, rev-vdW-DF2 single point, 2 runs (20 atoms): 2.5 min (12 k-points, spin-polarised, light settings) and 3.5 min (64 k-points) on 32 vCPUs (AMD EPYC).", "The learned potential PET-OMat, finite-difference Hessian to precondition DFT's relaxation, 2 runs (20 atoms): 10 s each on 4 vCPUs (AMD EPYC).", "VASP, rev-vdW-DF2 relaxation, 2 runs (20 atoms): 5.2 min (20 k-points, 5 steps) and 7.0 min (60 k-points, 3 steps) on 32 vCPUs (AMD EPYC).", "VASP, rev-vdW-DF2 single point with band energies (20 atoms, 60 k-points, bands at 113 k-points): 7.6 min on 32 vCPUs (AMD EPYC).", "Together these used 14 vCPU-hours."]}}